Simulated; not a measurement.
{"material": "amorphous As₁₄Se₈₆", "family": "selector and phase-change alloys", "design": {"base": "Se", "second": "As", "second_percent": 14, "third": null, "third_percent": 0, "fourth": null, "fourth_percent": 0}, "nominal_atomic_percent": {"As": 14.0, "Se": 86.0}, "method": "A learned potential (a NEP) cooled 6 melts of about 100 atoms (starting temperature 1200 K) at 0.7 K/ps, under 0.3 GPa, and another, PET-MAD, annealed them. r²SCAN+rVV10 then relaxed each glass's atoms and volume at 0 K. The melts were cooled under a load, which was chosen to bring six trial glasses near their measured densities. So fast a quench leaves more disorder than a real glass has, and the composition may really crystallise or unmix. VASP then calculated the cells in r²SCAN+rVV10 at one k-point, without spin. A cell counts as relaxed if no force is over 0.15 eV/Å. A learned potential proposes how the ions follow a strain or a field, and directions in which it slides are pinned. That can leave one cell's modulus a fifth too high. The moduli are Voigt's averages, an upper bound. Neighbours are counted within 0.4 Å of the sum of their covalent radii but not across four-membered rings, and their means are over the atoms. The mean bond length averages each kind of bond's median. The formation energy is from the elements' crystals and molecules, whose runs had their own cutoff and k-meshes, with no correction. The electrons' responses are plain r²SCAN's. The spectrum is of independent electrons on a finer mesh, with the empty bands raised by HSE06's shift. Tauc's line is fitted where α is 100,000 to 400,000 per cm. The index is at 1550 nm, from that spectrum alone. The index leaves out the defects' absorption, below the Tauc gap or under 0.25 eV in r²SCAN. A nearly gapless cell's index can be a fifth from the others'.", "check_against_measurements": {"summary": "Against measurements on chalcogenide films and glasses, this method's mean error, and its root-mean-square error in a change, were: density 3% low and 4% (32 cases, and 1 with no value); Young's modulus 14% low and 20% (32 cases); index 7% high and 11% (18 cases); dielectric constant κ 4% high and 24% (8 cases, and 2 with no value); Tauc gap 22% low and 29% (27 cases). Over amorphous materials of all sorts, they were 1% high and 2% for 50 bond lengths, and 1% high and 13% for 53 coordination numbers. Between like materials the Tauc gap did no better than predicting no change. There were too few cases to judge dielectric constant κ. No formation energy or thermal conductivity was compared.", "properties": {"density": {"bar": "met", "least_change_taken_as_resolved": "10%"}, "Young's modulus": {"bar": "missed, with an error in a change of 20%, against a bar of 13% and 44% for predicting no change", "least_change_taken_as_resolved": "22%"}, "refractive index": {"bar": "missed, with an error in a change of 11%, against a bar of 3.5% and 22% for predicting no change", "least_change_taken_as_resolved": "13%"}, "mean bond length": {"bar": "missed, with an error in a change of 2.7% among films, against a bar of 2% and 22% for predicting no change", "least_change_taken_as_resolved": "4%"}, "mean coordination number": {"bar": "missed, with an error in a change of 13% (15% among films), against a bar of 10% and 69% for predicting no change", "least_change_taken_as_resolved": "17%"}}, "failed": {"Tauc gap, between like materials": "an error in a change of 29%, against a bar of 9% and 24% for predicting no change"}}, "remarks": ["Tauc's line is fitted to the cells' mean r²SCAN spectrum of independent electrons, raised by that much, where α is 100,000 to 400,000 cm⁻¹."], "density_g_per_cm3": {"mean": 4.186, "standard_error": 0.03, "cells": 6}, "youngs_modulus_gpa": {"mean": 11.118, "standard_error": 0.856, "cells": 5}, "refractive_index": {"mean": 2.676, "standard_error": 0.024, "cells": 4}, "static_dielectric_constant": {"mean": 10.064, "standard_error": 1.349, "cells": 3}, "tauc_gap_ev": {"mean": 1.481, "standard_error": 0.033, "cells": 4}, "mean_coordination": {"mean": 2.143, "standard_error": 0.003, "cells": 6}, "mean_bond_length_angstrom": {"mean": 2.383, "standard_error": 0.001, "cells": 6}, "formation_energy_ev_per_atom": {"mean": 0.051, "standard_error": 0.001, "cells": 6}, "reuss_lower_bound_on_youngs_modulus_gpa": 9.955, "neighbours": {"As": {"Se": {"number": 3.012, "median_distance_angstrom": 2.426}}, "Se": {"As": {"number": 0.49, "median_distance_angstrom": 2.426}, "Se": {"number": 1.512, "median_distance_angstrom": 2.356}}}, "spectrum": {"note": "Near and below the gap it includes the defect states that so fast a quench leaves.", "photon_energy_ev": [0.5, 1.0, 1.5, 2.0, 2.5, 3.0, 3.5, 4.0, 4.5], "epsilon_2": [0.0, 0.0, 0.224, 1.49, 4.385, 6.519, 7.758, 8.476, 8.141]}, "notes_on_the_results": {"remarks": ["Cell 2 gave no response to a field. The electrons didn't reach self-consistency.", "Cell 4 gave no elastic constants. They came out unstable, which this method's noise can cause.", "HSE06's highest filled and lowest empty levels at Γ, which may be a defect's, lie 1.18, 1.58, 1.81, 1.46 eV apart in the cells. It puts the six levels on each side of the gap 0.57 eV further apart, on average, than r²SCAN does.", "The cells' own indices are 2.632, 2.737, 2.642, 2.692, and those cells' mean density is 4.180 g/cm³."]}, "run_times": ["melt and quench on a learned NEP in LAMMPS, and an anneal on PET-MAD-S 1.6, 6 runs (100 atoms): 725 to 1,108 s each on 4 vCPUs (AMD EPYC, Intel Xeon).", "r²SCAN+rVV10 relaxation in VASP, 6 runs (100 atoms): 564 to 3,057 s each on 16 vCPUs (AMD EPYC, Intel Xeon).", "r²SCAN response to a field in VASP, 3 runs (100 atoms): 1,364 to 3,310 s each on 16 vCPUs (AMD EPYC, Intel Xeon).", "r²SCAN+rVV10 force constants in VASP, 3 runs (100 atoms): 422 to 781 s each on 16 vCPUs (AMD EPYC, Intel Xeon).", "r²SCAN+rVV10 elastic constants in VASP, 5 runs (100 atoms): 684 to 1,525 s each on 16 vCPUs (AMD EPYC, Intel Xeon).", "HSE06 levels in VASP, 4 runs (100 atoms): 198 to 472 s each on 16 vCPUs (AMD EPYC, Intel Xeon).", "r²SCAN optical spectrum in VASP, 4 runs (100 atoms): 577 to 844 s each on 16 vCPUs (AMD EPYC, Intel Xeon).", "r²SCAN response to a field in VASP, with no result: 3,125 s on 16 vCPUs (Intel Xeon).", "r²SCAN+rVV10 elastic constants in VASP, with no result: 1,231 s on 16 vCPUs (AMD EPYC)."]}